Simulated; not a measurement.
{"formula": "Sr2Ca6PtAg", "space_group": "Fm-3m", "property": "orbital make-up of the electronic states", "method": {"name": "r²SCAN, with Löwdin's projections of the states", "program": "our DFT code", "known_error": "In our tests on 61 crystals, our DFT code and VASP agreed within 0.05 eV on a centre and 1 point on a share nine times in ten, but another choice of orbitals often changes a share by 10 to 60% of itself, and typically moves a centre by 0.1 eV, or by 0.3 for an early metal's d and 0.7 for a metal's p."}, "notes": ["Our DFT code projects the states on free atoms' orbitals, made orthogonal by Löwdin's method, and our own script averages over energy, so counts and shares are approximate.", "The values leave out spin–orbit coupling.", "The remaining notes are on the crystal's structure and ground state.", "r²SCAN can give a metal moments that are too large, or that the real one lacks, and can choose the wrong order."], "caution": "Some of these results are doubtful; see the notes after them.", "values": {"filled_shells": null, "shares_at_the_fermi_level_percent": null}, "structure": {"cell": {"a": 11.66}, "sites": [["Sr", "8c", 0.25, 0.25, 0.25], ["Ca", "24e", 0.2422, 0, 0], ["Pt", "4a", 0, 0, 0], ["Ag", "4b", 0.5, 0.5, 0.5]], "relaxed_in": "r²SCAN", "starting_structure": "a calculated one from the Alexandria database"}, "ground_state": {"method": "r²SCAN", "program": "our DFT code", "energy_above_hull_meV_per_atom": 37, "magnetic_order": "ferromagnetic"}, "notes_on_the_results": {"notes": ["A run for this analysis departs from the ground state's: a moment differs by 0.43 μB. So one of the two isn't converged, or they are in different states. For that reason its figures, which follow, don't count as the crystal's values. Filled states per atom, of the shells that this analysis covers, with their centre, and in brackets their mean energies around the 10% and the 90% mark: Pt 5d, 9.6 electrons at −3.33 eV (−3.38 to −3.22); Ag 4d, 9.9 electrons at −5.33 eV (−5.42 to −5.28). Energies are from the Fermi level, and states are counted down to −12 eV. A shell may have gaps between its marks, and a little weight in a distant band can pull either one far out.", "A run for this analysis departs from the ground state's: a moment differs by 0.43 μB. So one of the two isn't converged, or they are in different states. For that reason its figures, which follow, don't count as the crystal's values. States at the Fermi level, per eV and per atom of each element: Sr 4d 0.963, Ca 3d 0.402, Pt 5d 0.050 and Ag 4d 0.018. So the states there are 31% Sr 4d, 39% Ca 3d, 1% Pt 5d and 28% in other orbitals. The d shells of Sr and Ca are wide enough to take in part of their neighbours' states, so their shares can be too high. All the states, of both spins, per eV and atom: 0.614 at the Fermi level. Below it they average 0.653 over 0.3 eV and 0.582 over 1.5 eV, and above it 0.894 and 1.139. Within 1.5 eV of the Fermi level, and averaged over about 0.1 eV, that density is highest (2.20) at +1.45 eV. It is lowest (0.35) at the lower end of that range."]}, "run_times": {"this_property": ["Our DFT code, r²SCAN single point with density of states, 8 runs (10 atoms, 10×10×10 k-mesh for the density of states, spin-polarised): from 40 s (6×6×6 k-mesh) to 53 s (8×8×8 k-mesh) on 16 vCPUs (AMD EPYC), summing to 6.4 min.", "Of these, the runs added for the analysis of the shells (methods run: r²SCAN) used 51 vCPU-minutes.", "Of these, the runs added for the analysis of the Fermi level (methods run: r²SCAN) used 50 vCPU-minutes.", "A calculation may also rest on runs that weren't added for it."]}}